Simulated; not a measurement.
{"formula": "Au7Ga3", "space_group": "P6_3mc", "property": "orbital make-up of the electronic states", "method": {"name": "r²SCAN, with Löwdin's projections of the states", "program": "our DFT code", "known_error": "In our tests on 61 crystals, our DFT code and VASP agreed within 0.05 eV on a centre and 1 point on a share nine times in ten, but another choice of orbitals often changes a share by 10 to 60% of itself, and typically moves a centre by 0.1 eV, or by 0.3 for an early metal's d and 0.7 for a metal's p."}, "notes": ["Our DFT code projects the states on free atoms' orbitals, made orthogonal by Löwdin's method, and our own script averages over energy, so counts and shares are approximate.", "A shell's centre is the mean energy of the middle 80% of its filled states, over all its element's atoms, and its marks are the means around their 10% and 90% points. Its count includes its share of the bonds, so a formally empty shell has one too.", "Energies are from the Fermi level, and states are counted down to −12 eV, or −17 for Ga 4s and Ga 4p. A shell may have gaps between its marks, so its centre is a mean and needn't be a level. Weight in a distant band can pull a mark far out, and the centre too.", "Densities of states are of both spins, and are converged to about 5%, except beside narrow peaks and in dips. Those at the Fermi level are averaged over about 0.1 eV, so beside a steep edge they take in its tail.", "The rest of the states lies in shells that aren't named, such as most elements' outer s, or in no orbital, as between the atoms. Most metals' empty p shells aren't projected on, so their neighbours' counts and shares take in part of that weight.", "These states are calculated without spin–orbit coupling, which would split Au 5d."], "structure": {"cell": {"a": 8.372, "c": 5.913}, "sites": [["Au", "2b", "1/3", "2/3", 0], ["Au", "6c", 0.1113, 0.8887, 0.3042], ["Au", "6c", 0.4664, 0.5336, 0.3575], ["Ga", "6c", 0.2042, 0.7958, 0.69]], "relaxed_in": "r²SCAN", "starting_structure": "a calculated one from the Alexandria database"}, "values": {"filled_shells": {"Au 5d": {"electrons_per_atom": 9.7, "centre_eV": -4.75, "lower_mark_eV": -6.4, "upper_mark_eV": -3.1}, "Ga 4s": {"electrons_per_atom": 1.4, "centre_eV": -6.89, "lower_mark_eV": -9.9, "upper_mark_eV": -1.3}, "Ga 4p": {"electrons_per_atom": 2.4, "centre_eV": -4.27, "lower_mark_eV": -7.8, "upper_mark_eV": -0.6}}, "states_at_the_fermi_level_per_eV_per_atom": 0.29, "mean_states_per_eV_per_atom_in_ranges_from_the_fermi_level": {"−1.5 to 0 eV": 0.31, "−0.3 to 0 eV": 0.27, "0 to 0.3 eV": 0.29, "0 to 1.5 eV": 0.26}, "shares_at_the_fermi_level_percent": {"Ga 4p": 39, "Au 5d": 23, "Ga 4s": 11, "the rest": 28}, "states_at_the_fermi_level_per_eV_per_atom_of_its_element": {"Au 5d": 0.094, "Ga 4s": 0.1, "Ga 4p": 0.37}}, "ground_state": {"method": "r²SCAN", "program": "our DFT code", "energy_above_hull_meV_per_atom": 27, "magnetic_order": "none"}, "notes_on_the_results": {"notes": ["Within 1.5 eV of the Fermi level the density of states, per eV and atom and averaged over about 0.1 eV, is highest (0.39) at −0.90 eV. Within 1.5 eV of the Fermi level it is lowest (0.22) at +0.30 eV."]}, "run_times": {"this_property": ["Our DFT code, r²SCAN single point with density of states (20 atoms, 150 k-points, 891-point k-mesh for the density of states): 1.9 min on 16 vCPUs (Intel Xeon)."]}}